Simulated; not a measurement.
{"formula": "SnSe", "space_group": "I4mm", "property": "Bader charges", "method": {"name": "r²SCAN+rVV10, with Bader's analysis of the density", "program": "our DFT code", "known_error": "In our tests on over 100 crystals, our DFT code's and VASP's mean charges of an element differed by 0.01 e in the median, and by about 0.3 e at most, in perchlorates, where our DFT code's match a calculation with all the electrons."}, "notes": ["A Bader charge is not an oxidation state: in a salt it's usually smaller, and in an alloy it also counts how the atoms share the space.", "Our own script averages the atoms' charges, and gives any maximum of the density on a bond between two like atoms of a non-metal or metalloid to those atoms.", "The values leave out spin–orbit coupling.", "The remaining notes are on the crystal's structure and ground state.", "With spin–orbit coupling a gap in r²SCAN+rVV10 is usually too narrow, so it needn't be nearer the real one than the gap without."], "caution": "The crystal's structure or ground state is in some doubt; see the notes after the results.", "structure": {"cell": {"a": 4.234, "c": 6.007}, "sites": [["Sn", "2a", 0, 0, 0], ["Se", "2a", 0, 0, 0.4782]], "relaxed_in": "r²SCAN+rVV10", "starting_structure": "a calculated one from the Open Quantum Materials Database"}, "values": {"mean_charges_e": {"Sn": 0.91, "Se": -0.91}, "mean_basin_volumes_Å3": {"Sn": 23.7, "Se": 30.1}}, "ground_state": {"method": "r²SCAN+rVV10", "program": "our DFT code", "energy_above_hull_meV_per_atom": 40, "magnetic_order": "none"}, "notes_on_the_results": {"notes": ["The remaining notes are on the crystal's structure and ground state.", "The crystal's relaxation moved far from the starting structure.", "The crystal's relaxation began in space group Aem2 with 4 atoms in the primitive cell, and ended within 0.03 Å of the higher symmetry of space group I4mm.", "The crystal lies 40 meV per atom above another structure of this formula, one from the Materials Project in space group Pnma.", "In r²SCAN+rVV10, a gap as narrow as this crystal's is often half the real one, or less."]}, "run_times": {"this_property": ["Our DFT code, r²SCAN+rVV10 single point with Bader charges (2 atoms, 9×9×9 k-mesh): 6 s on 4 vCPUs (AMD EPYC)."]}}